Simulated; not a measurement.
{"formula": "NbRh5", "space_group": "Cmmm", "property": "band gap", "method": {"name": "HSE06, without phonons or spin–orbit coupling", "program": "dft", "known_error": "In our tests HSE06 closed several narrow gaps, of up to 0.3 eV, and an optical one of 0.75 eV. A zero can also be false where the real crystal has a lower symmetry."}, "values": {"band_gap_eV": 0.0}, "structure": {"cell": {"a": 3.849, "b": 11.506, "c": 3.863}, "sites": [["Nb", "2a", 0, 0, 0], ["Rh", "2c", 0.5, 0, 0.5], ["Rh", "4i", 0, 0.3373, 0], ["Rh", "4j", 0, 0.1683, 0.5]], "relaxed_in": "r²SCAN", "starting_structure": "a calculated one from the Alexandria database"}, "ground_state": {"method": "r²SCAN", "program": "dft", "energy_above_hull_meV_per_atom": 12, "band_gap_eV": 0.0, "magnetic_order": "none"}, "run_times": {"this_property": ["HSE06 single point with band energies (6 atoms, 300 k-points, bands at 9 k-points): 2.3 min on 16 vCPUs (AMD EPYC)."]}}